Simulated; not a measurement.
{"property": "core-level binding energies and their shifts (XPS)", "surface": "fluorinated bixbyite In₂O₃(111), with 3.4 bridging F per nm²", "species": "SiMe3Cl (chlorotrimethylsilane), after a reaction on the surface. It is split into C3H9FSi (with F from the slab, with no bond to the surface) and Cl (bonded to the surface's In). Within the adsorbate 1 Si–Cl bond opened. Within the slab 2 In–F bonds opened.", "structure_from": "r²SCAN+rVV10 in our DFT code relaxed it, after a search with a learned potential. That search was for the whole adsorbate and met this product on the way, so other products may lie lower, and the barrier to it wasn't calculated. In that functional it lies at -1.99 eV from the clean slab and the free adsorbate.", "series": ["Core levels of the products of the adsorption of trimethylsilyl compounds, Me3SiX, on fluorinated bixbyite In₂O₃(111), with 3.4 bridging F per nm², changing the group X", "Core levels of the products of the adsorption of the methylchlorosilanes on fluorinated bixbyite In₂O₃(111), with 3.4 bridging F per nm², changing the number of Cl", "Core levels of the products of the adsorption of SiMe3Cl on fluorinated crystalline oxides, changing the oxide", "Core levels of the products of the adsorption of SiMe3Cl on bixbyite In₂O₃(111), changing how the surface is ended"], "slab": "The slab was cut from the bulk crystal, with 3 trilayers, of which the lowest is held. Some of the top layer's O were each exchanged for two F, at places that were sought with the learned potential PET-MAD and ranked in r²SCAN+rVV10. Its back has the same ending, which is held too. Here its cell has 12 F, 66 O, 48 In, Si, 3 C, 9 H and Cl in all, on 1.78 nm², which makes 0.56 of the added species per nm².", "definition": "A binding energy is the energy that takes one electron out of that atom's core shell, with the other electrons relaxed and the nuclei held, as in the main line of an X-ray photoelectron spectrum (XPS). It counts from the clean face's vacuum level, with the substrate's own lines held where they are on the clean face, as spectra are aligned in practice. A measured spectrum counts from the sample's Fermi level, and so lies several eV lower, so it's the distances between the lines here, the substrate's included, that compare with one. A shift is this line less the other, so that a positive one is a higher binding energy. Its initial-state part is the change in the depth of the shell's Kohn–Sham level without a hole, and its final-state part is the rest, which is negative where the hole is better screened. Satellites, multiplets and vibrations are left out.", "method": "Plane-wave PAW DFT in VASP 6.6.1, in r²SCAN, HSE06 and PBEsol, all on that one structure, with a cutoff of 450 eV, real-space projectors, Gaussian smearing of 0.05 eV, the Γ point, and the Coulomb kernel cut off across the vacuum. The PAW files are F, O, In_d, Si_GW, C, H and Cl_GW. Each energy is the difference of two self-consistent total energies, with and without the hole (ΔSCF). The hole is spherical and has no spin, and the rest of the core is frozen. The runs have no spin. The electron leaves the slab. Our own classical correction turns the thin slab, with a hole in every cell, into a thick solid with one hole. It treats the hole as a charge in a layered dielectric (after Komsa and Pasquarello, Phys. Rev. Lett. 110, 095505, 2013), whose permittivity is the slab's own answer to a field in r²SCAN. With a hole the bands' fillings are held, with few or no empty bands, so VASP's warnings of too few bands and of their order are expected. The energy is minimised until a step gains under 3 meV, or for at most 16 steps (twice, if those still gain over 30), in PBEsol from the ground state's orbitals, and then in each other functional from the last one's. That aims at the state which grows out of the ground state, though where the hole pulls an empty level down, electrons can drift into it. Charges are Bader's, from critic2, and count the hole's own. They're only a rough guide to a shift, since a hole makes its atom's basin swell, and the border between two atoms of one element moves easily. So a species' gain of Bader electrons overstates what the hole draws from the slab, most of all where its atom is bonded to the surface. A bond here is a distance within about 0.4 Å of the sum of two covalent radii. For H that is 0.3 Å, so a line's fragment may be named without an H that bridges to the surface.", "scale": "The calculation gives only differences, so each functional is made to match one measured line of each element, which no shift depends on: Si 2p3/2 at 107.1 eV in SiH4 gas (our estimate from the 107.3 eV that Ozaki et al., 2016 give for Si 2p, which we take for the doublet's centre); Cl 2p3/2 at 207.39 eV in HCl gas (as given by Beach, 1985); C 1s at 290.84 eV in CH4 gas (as given by Wang and Chong, 2025); In 3d5/2 at 443.9 eV from the Fermi level in indium (as given by the X-Ray Data Booklet), with HSE06 made to match r²SCAN on InMe3 gas instead; F 1s at 694.31 eV in HF gas (as given by Beach, 1985); O 1s at 539.9 eV in H2O gas (as given by Ozaki et al., 2016). ", "known_errors": "Our lab check was on OH, water and small molecules on oxides, half of them on TiO₂. r²SCAN missed 14 measured shifts between two lines of one element in one sample by 0.30 eV on average, or 11% of their mean size (HSE06 by 0.31 eV and PBEsol by 0.29 eV), and by 1.1 at most, and had the right sign in 14 of the 14 of 0.2 eV or more. It missed 4 distances between lines of unlike elements by 0.34 eV on average, or 0.16% (HSE06 by 0.26 eV and PBEsol by 0.53 eV), and by 0.5 at most. That met our own marks. It had no case like this one, with such a species on this sort of substrate, so these values' errors may be larger. The scale of In is set in a metallic crystal, and carries over to other materials less well. On such scales r²SCAN's binding energies of gases were off from measurements by -0.1 to +0.1 eV for Sn, -1.2 to -0.3 eV for Ti, -1.1 to -0.3 eV for Cr, +0.3 to +0.4 eV for Fe and +0.2 to +0.9 eV for Co (at most 0.3%), and no other element was tested. A distance between such a line and another element's has that error too, and shifts between like compounds should be surer. On the molecules by which we chose the PAW files, r²SCAN's shifts differed on average from those of all-electron PySCF, whose whole core relaxes, by 0.18 eV for Si (7%; 6 molecules; 0.11 eV in the final-state part alone), 0.09 eV for Cl (3%; 7 molecules; 0.03 eV in the final-state part alone), 0.05 eV for C (1%; 10 molecules; 0.03 eV in the final-state part alone), 0.04 eV for In (2%; 3 molecules; 0.08 eV in the final-state part alone), 0.03 eV for F (3%; 8 molecules; 0.01 eV in the final-state part alone) and 0.03 eV for O (2%; 8 molecules; 0.05 eV in the final-state part alone). In tests on a few insulators and semiconductors, a line moved by 0.03 eV on average and 0.16 at most with the holes twice as far apart, at the same coverage (21 holes, in PBEsol); by 0.03 eV on average and 0.10 at most with a thicker slab (9 holes, in PBEsol); by 0.01 eV on average and 0.08 at most with a finer k-mesh (15 holes, in PBEsol); by 0.03 eV on average and 0.13 at most with a cutoff of 600 eV and exact projectors (9 holes, in r²SCAN). Between our thin slabs of one compound, the distance of the substrate's own lines from each other varies by up to about 0.4 eV (0.7 in SrTiO₃). No shift of a surface species from a free molecule was checked against measurements, and such a one also has the error of the face's vacuum level. The lines are for this coverage, and include the field of the species in the other cells. In three PBEsol tests outside metals, a quarter of the coverage moved a line by 0.14 to 0.37 eV, or 14 to 27% of the species' change to the vacuum level. A line also depends on its structure: bonds 0.02 Å shorter moved one molecule's Hf 4f by 0.22 eV.", "substrate": {"about": "Its own lines are of a hole on one atom near the clean slab's middle, which is only 4 Å under its outermost atoms, moved by their initial-state shifts to the mean of that element's atoms there.", "binding_energy_eV": {"In 3d5/2": {"r²SCAN": 449.79, "HSE06": 449.83, "PBEsol": 449.72}, "O 1s": {"r²SCAN": 535.39, "HSE06": 535.37, "PBEsol": 535.58}}, "standard_deviation_of_those_atoms'_levels_in_r²SCAN_eV": {"In": 0.29, "O": 0.25}, "electronic_permittivity_in_the_slab's_middle_in_r²SCAN": 4.3, "change_of_the_vacuum_level_from_the_clean_face's_in_r²SCAN_eV": -0.51}, "lines": [{"line": "Si 2p3/2", "atom": "Si1", "which_is": "Si in C3H9Si, bonded to 3 C, and to F of the surface", "atoms_like_it_with_itself": 1, "bond_lengths_ang": {"C": [1.85, 1.85, 1.85], "surface F": [1.66]}, "height_over_the_clean_face's_outermost_heavy_atom_ang": 1.8, "binding_energy_eV": {"r²SCAN": 107.19, "HSE06": 107.24, "PBEsol": 107.08}, "shifts": [{"from": "free SiMe3Cl's Si bonded to 3 C and Cl", "eV": {"r²SCAN": 0.28, "HSE06": 0.29, "PBEsol": 0.18}, "initial-state_part_in_r²SCAN_eV": 0.97, "final-state_part_in_r²SCAN_eV": -0.69}], "in_r²SCAN": {"bader_charge_without_and_with_the_hole_e": [2.89, 2.1], "species'_gain_of_bader_electrons_with_the_hole": 0.2, "correction_for_the_hole's_images_already_included_eV": 2.12}}, {"line": "Cl 2p3/2", "atom": "Cl2", "which_is": "Cl, bonded to 2 In of the surface", "atoms_like_it_with_itself": 1, "bond_lengths_ang": {"surface In": [2.62, 2.75]}, "height_over_the_clean_face's_outermost_heavy_atom_ang": 0.5, "binding_energy_eV": {"r²SCAN": 204.08, "HSE06": 204.07, "PBEsol": 204.09}, "shifts": [{"from": "free SiMe3Cl's Cl bonded to Si", "eV": {"r²SCAN": -1.24, "HSE06": -1.23, "PBEsol": -1.24}, "initial-state_part_in_r²SCAN_eV": 0.61, "final-state_part_in_r²SCAN_eV": -1.85}], "in_r²SCAN": {"bader_charge_without_and_with_the_hole_e": [-0.67, 0.03], "species'_gain_of_bader_electrons_with_the_hole": 0.28, "correction_for_the_hole's_images_already_included_eV": 1.84}}, {"line": "C 1s", "atom": "C3", "which_is": "C in C3H9Si, bonded to 3 H and Si", "atoms_like_it_with_itself": 3, "bond_lengths_ang": {"H": [1.09, 1.09, 1.1], "Si": [1.85]}, "height_over_the_clean_face's_outermost_heavy_atom_ang": 1.9, "binding_energy_eV": {"r²SCAN": 289.84, "HSE06": 289.88, "PBEsol": 289.82}, "shifts": [{"from": "free SiMe3Cl's C bonded to 3 H and Si", "eV": {"r²SCAN": -0.31, "HSE06": -0.28, "PBEsol": -0.38}, "initial-state_part_in_r²SCAN_eV": 0.68, "final-state_part_in_r²SCAN_eV": -0.99}], "in_r²SCAN": {"bader_charge_without_and_with_the_hole_e": [-0.81, -1.44], "species'_gain_of_bader_electrons_with_the_hole": 0.1, "range_of_the_like_atoms'_initial-state_shifts_from_this_one_eV": [-0.03, 0.03], "correction_for_the_hole's_images_already_included_eV": 2.1}}, {"line": "In 3d5/2", "atom": "In4", "which_is": "surface In bonded to 5 O, and to Cl of the species", "atoms_like_it_with_itself": 1, "bond_lengths_ang": {"O": [2.12, 2.15, 2.19, 2.21, 2.27], "species Cl": [2.75]}, "height_over_the_clean_face's_outermost_heavy_atom_ang": -1.3, "binding_energy_eV": {"r²SCAN": 450.06, "HSE06": 450.09, "PBEsol": 449.97}, "shifts": [{"from": "the substrate's own line", "eV": {"r²SCAN": 0.27, "HSE06": 0.26, "PBEsol": 0.25}, "initial-state_part_in_r²SCAN_eV": 0.22, "final-state_part_in_r²SCAN_eV": 0.05}], "in_r²SCAN": {"bader_charge_without_and_with_the_hole_e": [1.91, 2.32], "correction_for_the_hole's_images_already_included_eV": 1.7}}, {"line": "F 1s", "atom": "F5", "which_is": "surface F bonded to Si of the species", "atoms_like_it_with_itself": 1, "bond_lengths_ang": {"species Si": [1.66]}, "height_over_the_clean_face's_outermost_heavy_atom_ang": 0.3, "binding_energy_eV": {"r²SCAN": 692.14, "HSE06": 692.05, "PBEsol": 691.97}, "in_r²SCAN": {"bader_charge_without_and_with_the_hole_e": [-0.88, -0.07], "correction_for_the_hole's_images_already_included_eV": 1.95}}, {"line": "In 3d5/2", "atom": "In6", "which_is": "surface In bonded to 4 O and F, and to Cl of the species", "atoms_like_it_with_itself": 1, "bond_lengths_ang": {"O": [2.09, 2.14, 2.16, 2.24], "F": [2.29], "species Cl": [2.62]}, "height_over_the_clean_face's_outermost_heavy_atom_ang": -1.2, "binding_energy_eV": {"r²SCAN": 450.35, "HSE06": 450.4, "PBEsol": 450.24}, "shifts": [{"from": "the substrate's own line", "eV": {"r²SCAN": 0.56, "HSE06": 0.57, "PBEsol": 0.52}, "initial-state_part_in_r²SCAN_eV": 0.43, "final-state_part_in_r²SCAN_eV": 0.13}], "in_r²SCAN": {"bader_charge_without_and_with_the_hole_e": [1.93, 2.34], "correction_for_the_hole's_images_already_included_eV": 1.71}}], "agreement_of_the_functionals": {"shifts_whose_sign_they_agree_on": 5, "shifts_whose_sign_they_disagree_on": 0, "their_mean_span": "0.05 eV, or 10% of the shifts' mean size"}, "clean_face's_top_atoms'_binding_energies_in_r²SCAN_eV": ["F bonded to 2 In, 0.0 Å deep: 689.28", "F bonded to 2 In, 0.3 Å deep: 690.41", "In bonded to 4 O and 2 F, 1.2 Å deep: 450.34", "In bonded to 5 O and F, 1.3 Å deep: 450.08", "In bonded to 3 O and 3 F, 1.5 Å deep: 450.74", "In bonded to 5 O, 1.2 Å deep: 449.95", "In bonded to 5 O, 1.5 Å deep: 450.27"], "structure": {"about": "In Å, with z along the outward normal. The atoms with lines are numbered, and the rest of the species and the slab's nearest atoms follow.", "cell_ang": [[14.324, 0.0, 0.0], [-7.162, 12.405, 0.0], [0.0, 0.0, 23.0]], "atoms": ["Si1 0.00 0.00 0.00", "Cl2 -3.99 -0.11 -1.29", "C3 1.73 0.65 0.06", "In4 -3.64 -2.07 -3.17", "F5 -0.54 0.43 -1.51", "In6 -5.59 1.01 -3.03", "C -0.10 -1.85 0.01", "H 0.66 -2.30 -0.64", "H 0.08 -2.25 1.01", "H -1.09 -2.20 -0.31", "C -1.15 0.83 1.19", "H -0.84 0.64 2.22", "H -1.15 1.91 1.03", "H -2.17 0.46 1.07", "H 1.76 1.72 -0.21", "H 2.14 0.56 1.07", "H 2.41 0.11 -0.60", "O -5.23 -0.85 -3.94", "O -1.97 -3.31 -2.69", "O -3.86 1.88 -3.94", "O -7.40 -0.03 -2.48", "O -5.34 -3.31 -2.59", "O -3.47 -2.43 -5.34", "O -7.14 2.15 -4.17", "O -1.88 -0.75 -3.72", "F -5.56 3.11 -2.13", "F 2.23 -3.59 -1.80", "In -1.71 1.31 -3.43", "F -12.34 3.57 -1.81", "O -10.52 -0.21 -2.70", "O -13.90 1.91 -3.70", "In -12.21 0.75 -3.49", "In -0.33 -2.30 -3.49", "O 1.52 -1.37 -3.63", "O -1.74 3.27 -2.71", "In -7.01 -2.06 -2.99", "In -5.39 -1.35 -5.97", "In -8.95 1.06 -3.37", "In -2.03 -0.94 -5.99", "In -7.14 4.08 -3.30"]}, "run_times": ["the ground state of a slab in VASP, in PBEsol and then r²SCAN and then HSE06, with its answer to a field (140 atoms): 4,515 s on 16 vCPUs (Intel Xeon).", "a core hole of a slab in VASP, in PBEsol and then r²SCAN and then HSE06, 6 runs (140 atoms): 2,474 to 3,191 s each on 16 vCPUs (AMD EPYC, Intel Xeon)."]}